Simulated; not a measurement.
{"formula": "Tl3NpI2Br6", "space_group": "C2/m", "property": "electric field gradients and quadrupole couplings", "method": {"name": "r²SCAN+U (U = 1 eV on Np)", "program": "dft", "known_error": "In our tests on 74 crystals, none a known magnet or with a U, 83 quadrupole couplings lay typically 10% from the measured ones, but small ones can be far off, and in four salts with nearly degenerate d orbitals Fe's Mössbauer splittings were mostly 1.6 to 3 times too large."}, "notes": ["The gradients are for atoms at rest. Vzz is the tensor's principal value of largest size. A coupling is the size of eQVzz/h, for the isotope's tabulated quadrupole moment Q (Stone, IAEA, INDC(NDS)-0833, 2021). A site's number counts its element's sites in the structure's order.", "Spin–orbit coupling is left out, which can move the gradients at and beside Tl, Np and I. In our tests it moved some heavy elements' by next to nothing, and Bi's in Bi₂Se₃ by over half.", "We haven't compared a gradient at Tl1 and Tl2 with measurement, so the known error doesn't cover it.", "The gradients are those of the magnetic state, whose order, uneven filling of the orbitals or slight distortion can give a site a gradient or an asymmetry that the structure's symmetry forbids. Where it makes a site's atoms differ, the largest is given. An NQR line leaves out the hyperfine field of that order, which would split it.", "The remaining notes are on the crystal's structure and ground state.", "The ground state's moments on neptunium are the spins alone, without the orbital moments that spin–orbit coupling brings. The real moments on neptunium, and their order, may be quite different, or they may vanish.", "With spin–orbit coupling a gap in r²SCAN+U is usually too narrow, so it needn't be nearer the real one than the gap without.", "r²SCAN+U can choose the wrong magnetic order, or give one to a crystal that really has none."], "caution": "Some of these results are doubtful; see the notes after them.", "values": {"sites": {"Tl1": {"Vzz_1e21_V_per_m2": -31.2, "asymmetry": 0.2}, "Tl2": {"Vzz_1e21_V_per_m2": 9.22, "asymmetry": 0.98}, "Np": {"Vzz_1e21_V_per_m2": null}, "I": {"Vzz_1e21_V_per_m2": 60.4, "asymmetry": 0.12, "isotope": "127I", "quadrupole_coupling_size_MHz": 1004, "highest_NQR_line_MHz": 300}, "Br1": {"Vzz_1e21_V_per_m2": 8.44, "asymmetry": 0.18, "Vzz_axis": "at 15° to its shortest bond (to Np)", "isotope": "79Br", "quadrupole_coupling_size_MHz": 63.0, "highest_NQR_line_MHz": 31.7}, "Br2": {"Vzz_1e21_V_per_m2": -11.7, "asymmetry": 0.99, "isotope": "79Br", "quadrupole_coupling_size_MHz": 87.5, "highest_NQR_line_MHz": 50.3}}}, "structure": {"cell": {"a": 16.47, "b": 8.895, "c": 6.674, "beta": 91.59}, "sites": [["Tl", "2a", 0, 0, 0], ["Tl", "4f", 0.25, 0.25, 0.5], ["Np", "2d", 0, 0.5, 0.5], ["I", "4i", 0.1659, 0, 0.816], ["Br", "4i", 0.3607, 0, 0.2581], ["Br", "8j", 0.071, 0.2794, 0.2663]], "relaxed_in": "r²SCAN+U (U = 1 eV on Np)", "starting_structure": "a calculated one from the Alexandria database"}, "ground_state": {"method": "r²SCAN+U", "program": "dft", "energy_above_hull_meV_per_atom": 80, "magnetic_order": "antiferromagnetic", "kind_of_order_is_decided_in_this_method": false}, "notes_on_the_results": {"notes": ["In 10²¹ V/m², Vzz comes out as −5.65 (asymmetry 0.86) at Np. That isn't given as a value, since the f shell may be partly filled, and this calculation can't be relied on for which of its orbitals are filled.", "By Löwdin's projections, Br1's p orbital along the axis of Vzz holds 1.69 electrons, and the two across it 1.79 each on average; Br2's p orbital along the axis of Vzz holds 1.86 electrons, and the two across it 1.72 each on average. These counts move charge from anions to cations, so they compare only between sites with like neighbours, and to about 0.03 electron. In our tests an imbalance of under 0.2 electron followed the gradient poorly.", "Where the asymmetry is near 1, Vzz's sign and axis say little.", "The remaining notes are on the crystal's structure and ground state.", "The electrons with a U may settle in several states, and this is the lowest that a search found in this cell."]}, "run_times": {"this_property": ["r²SCAN+U single point with electric field gradients (24 atoms, 96 k-points, spin-polarised): 3.7 min on 16 vCPUs (Intel Xeon).", "r²SCAN+U single point (24 atoms, 96 k-points, spin-polarised): 2.1 min on 16 vCPUs (AMD EPYC).", "Together these used 93 vCPU-minutes."]}}